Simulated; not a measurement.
{"formula": "MgTa2Ir3Sb3", "space_group": "Cc", "property": "point defect", "of": {"defect": "Se on Sb's site", "site": ["Sb", "4a", 0.2662, 0.4198, 0.7488]}, "method": {"name": "r²SCAN supercell at one k-point, searched from several starting structures in PBEsol, corrected for its size, and set against HSE06's band edges", "program": "VASP 6.6.1, with our DFT code for the band edges and the permittivity, and pydefect 0.10.1 for the correction"}, "notes": ["Charges from +1 to −1 were calculated, in a supercell of 54 atoms whose images lie 9.8 Å apart. There, at one mean-value k-point, away from Γ, VASP relaxed twelve defect structures with PBEsol, and then, with r²SCAN, the best at each charge that the defect held. A relaxation stops, often at its first step in the second functional, once it is predicted to gain under 4 meV more in the first or 8 meV in the second, and that gain is counted. One that runs out of steps may have up to 50 meV left. The size correction (after Kumagai and Oba) uses a static permittivity of 22 to 23 by axis. Of three sites it is on the one that is lowest at a charge of +1, by 0.02 and 0.07 eV in PBEsol. Its other charges were started only there, and on another site its levels may differ.", "Only the nearest neighbours are listed, so longer bonds may be left out."], "caution": "Some of these results are doubtful; see the notes after them.", "values": {"host_band_gap_eV": 1.52, "stable_charges": [1, 0], "transition_levels": [{"charges": "+1/0", "above_valence_band_eV": 1.22, "below_conduction_band_eV": 0.3}], "formation_energy_with_fermi_level_at_valence_band_top_eV": {"+1": 1.72, "0": 2.94}, "formation_energy_with_fermi_level_in_mid_gap_eV": 2.48, "growth_for_these_energies": {"favours_the_defect": "most", "chemical_potentials_from_elements_at_0_K_eV": {"Se": -1.73, "Sb": -0.4}, "in_equilibrium_with": ["solid TaIr₃ from the Materials Project", "solid Ta₄Ir₅Sb₅ from OQMD", "solid TaIr₂ from our own calculations", "solid MgSe from the Materials Project"]}, "unpaired_electrons": {"+1": 0, "0": 1}}, "structure": {"cell": {"a": 7.608, "b": 13.17, "c": 7.614, "beta": 109.51}, "sites": [["Mg", "4a", 0, 0.0856, 0], ["Ta", "4a", 0.0027, 0.2517, 0.5052], ["Ta", "4a", 0.0048, 0.4168, 0.0051], ["Ir", "4a", 0.3644, 0.4065, 0.1145], ["Ir", "4a", 0.3721, 0.2402, 0.6373], ["Ir", "4a", 0.3969, 0.0833, 0.1368], ["Sb", "4a", 0.2417, 0.0774, 0.7565], ["Sb", "4a", 0.2508, 0.2468, 0.2578], ["Sb", "4a", 0.2662, 0.4198, 0.7488]], "relaxed_in": "r²SCAN", "starting_structure": "a calculated one from the Open Quantum Materials Database"}, "ground_state": {"method": "r²SCAN", "program": "our DFT code", "energy_above_hull_meV_per_atom": 0, "magnetic_order": "none"}, "notes_on_the_results": {"notes": ["Aligned by the mean electrostatic potential, HSE06's valence-band top lies 0.27 eV below r²SCAN's, and its conduction-band bottom 0.16 eV above r²SCAN's, whose gap is 1.09 eV with the supercell's settings. These values leave out spin–orbit coupling, which narrows the ground state's gap by 0.10 eV. Unless it is said below, a deep level stays put while those edges move, so its depth changes by that edge's shift.", "At a charge of 0 the electron has a wide orbital made of the band's own states, so that electron's energy is counted from the conduction-band bottom, and moves with it from r²SCAN to HSE06.", "At a charge of +1, it has 4 Ir at 2.57 to 2.70 Å, 2 Mg at 3.00 to 3.06 Å and 3 Ta at 3.09 to 3.15 Å, where Sb had 4 Ir at 2.64 to 2.72 Å, 2 Mg at 3.00 to 3.05 Å and 3 Ta at 3.09 to 3.14 Å. At a charge of 0, with one unpaired electron and 60% of the atoms' spin on five Ta and one Se, it has 4 Ir at 2.58 to 2.72 Å, 2 Mg at 2.97 to 3.02 Å and 3 Ta at 3.09 to 3.16 Å, where Sb had 4 Ir at 2.64 to 2.72 Å, 2 Mg at 3.00 to 3.05 Å and 3 Ta at 3.09 to 3.14 Å.", "The following capture's numbers are only for information, and aren't settled, since a carrier has a wide orbital, which so small a cell confines. At a charge of 0 the defect can capture a hole from the valence-band top, which frees 1.22 eV. The atoms then move, by 0.7 amu^½ Å in mass-weighted distance, and give 0.05 eV to phonons, so the emission peaks at 1.17 eV. Of that relaxation, 0.03 eV is the correction for the cell's size, mostly for the ions' polarisation beyond it. The motion and its forces are only those within the cell. They relax too little within the cell for the phonons' energy to be told from noise, but by a classical estimate the band is 0.12 eV wide at half its height at 300 K. As it came, that energy is 22 meV, for a Huang–Rhys factor of 2.1, which is only for information. The two states' parabolas cross 7.3 eV up, which is the classical barrier to capture without light. Any error in HSE06's gap passes into these energies.", "This method has missed carriers that trap themselves on low-spin Co in its oxides, so it may miss one on Ir here, and a level near a band edge may in truth be deeper. At a charge of −1 the extra electrons spread widely from each of the search's usual starting structures that settled in PBEsol, whose conduction band lies too low. So four distorted starting structures were relaxed again at a k-point where that band lies 0.12 eV higher. None gave a settled structure with those electrons localised in the gap. A DX centre isn't ruled out.", "These further numbers aren't settled. A state at a charge of −1 isn't counted, since a carrier is too loosely held for this method to be trusted on its energy. If it is counted, then by r²SCAN's own states, at +1, 0 and −1, (0/−1) lies 0.04 eV below the conduction-band bottom. A carrier in a wide orbital is counted from its band edge there, and moves with it from r²SCAN to HSE06. The energy of so spread an electron depends on the cell. At its one k-point, the perfect crystal's lowest empty level lies 0.33 eV above the conduction-band bottom.", "The remaining notes are on the crystal's structure and ground state.", "Without spin–orbit coupling, a narrow gap in r²SCAN of a compound of Sb, Te, Hg or Tl can be too wide as well as too narrow."], "on_the_method": {"known_error": "Twenty donors' levels were 0.15 eV from measured ones on average, but the seven deeper than 0.1 eV were 0.4 off and the worst 1.4; formation energies were 0.5 eV off for Schottky and Frenkel pairs, nearly all in halides, and a like calculation of neutral oxygen vacancies was 0.8 eV off."}}, "run_times": {"this_property": ["Our DFT code, r²SCAN single point (18 atoms, 3×3×3 k-mesh): 22 s on 4 vCPUs (Intel Xeon).", "Our DFT code, HSE06 single point with band energies (18 atoms, 36 k-points, bands at 2 k-points): 4.2 min on 16 vCPUs (Intel Xeon).", "Our DFT code, r²SCAN single point with band energies (18 atoms, 63 k-points, bands at 4 k-points): 38 s on 4 vCPUs (Intel Xeon).", "Our DFT code, r²SCAN DFPT Γ-point phonons, permittivity and Born charges with their ground state (18 atoms, 4×4×4 k-mesh, further k-points of its own for the field's response): 5.5 min on 16 vCPUs (Intel Xeon).", "pydefect, finite-size charge corrections, 14 runs: 2 to 4 s each on 4 vCPUs, summing to 36 s.", "Its runs, timed or not, include those on the perfect crystal, and any on an element, but not those behind its hull of competing phases."]}}